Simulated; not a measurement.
{"formula": "Fe4Pd5Pt", "space_group": "P4/mmm", "property": "relaxed structure and formation energy", "method": {"name": "r²SCAN", "program": "dft", "known_error": "On magnetic metals in our tests, it missed measured formation enthalpies by 0.08 eV per atom and volumes by 2% on average. Its competing phases and elements may have used any of our builds. Put on one zero, their energies agreed within 0.13 meV per atom in nine of ten, but about one magnetic run in fifty ended in another state."}, "notes": ["A learned potential took the relaxation's first steps, and DFT finished it. No distortion of lower symmetry was looked for, except any that an order of spins or orbitals brings, so the crystal may be unstable against one.", "The values with spin–orbit coupling rest on a further run, with no atom moved and the spins started along c. All the others leave it out.", "The hull is built from a list of measured and predicted phases of these elements, in the same method. Most of those were relaxed by a learned potential and then loosely by DFT, which in a few left the potential's cell as it was.", "In our tests the cohesive energies of 22 transition metals missed by 0.4 eV per atom on average, and a compound carries its elements' errors in proportion.", "The states at the Fermi level are averaged over about 0.1 eV.", "A label such as Fe1 counts that element's sites, in the structure's order.", "The formation energy is relative to ferromagnetic bcc Fe, fcc Pd (ferromagnetic in r²SCAN, unlike the real metal; the moments lower that metal by about 10 meV per Pd atom) and fcc Pt.", "Our list of phases has no other structure of this formula, so none was compared.", "r²SCAN puts the magnetic metals Cr, Fe and Co too low in energy beside many of their compounds, so one that has been made can seem unstable, most of all where that element is among its competing phases. In our tests, the formation energies of CoSb, Co₂P, Zr₂Co, HfCo₂, FeGe, FeSi and Cr₃Si lay about 0.1 to 0.2 eV per atom above measured ones, but those of Pt's alloys with Cr or Fe (CrPt₃, FePt, FePt₃ and Fe₃Pt) lay about as far below.", "r²SCAN can give a metal moments that are too large, or that the real one lacks, and can choose the wrong order."], "caution": "Some of these results are doubtful; see the notes after them.", "structure": {"cell": {"a": 2.716, "c": 18.972}, "sites": [["Fe", "2g", 0, 0, 0.0983], ["Fe", "2g", 0, 0, 0.2948], ["Pd", "1c", 0.5, 0.5, 0], ["Pd", "2h", 0.5, 0.5, 0.1964], ["Pd", "2h", 0.5, 0.5, 0.3904], ["Pt", "1b", 0, 0, 0.5]], "relaxed_in": "r²SCAN", "before_relaxation": {"source": "a calculated one from the Alexandria database", "space_group": "P4/mmm", "cell": {"a": 2.753, "c": 18.79}, "sites": [["Fe", "2g", 0, 0, 0.0981], ["Fe", "2g", 0, 0, 0.2943], ["Pd", "1c", 0.5, 0.5, 0], ["Pd", "2h", 0.5, 0.5, 0.1963], ["Pd", "2h", 0.5, 0.5, 0.3895], ["Pt", "1b", 0, 0, 0.5]]}}, "values": {"formation_energy_eV_per_atom": -0.123, "energy_above_hull_meV_per_atom": 71, "cohesive_energy_eV_per_atom": 4.61, "band_gap_eV": 0.0, "states_at_fermi_level_per_eV_per_atom": 0.67, "unenhanced_sommerfeld_coefficient_mJ_per_K2_per_mol_of_atoms": 1.57, "density_g_per_cm3": 11.28, "volume_Å3_per_atom": 13.99, "magnetic_order": "ferromagnetic", "kind_of_order_is_decided_in_this_method": false, "net_moment_μB_per_formula_unit": 14.56, "formation_energy_with_spin_orbit_eV_per_atom": -0.12, "band_gap_with_spin_orbit_eV": 0.0, "states_at_fermi_level_with_spin_orbit_per_eV_per_atom": 0.7, "dimensions_of_bonding": 3, "is_polar": false, "nearest_neighbours_Å": {"Fe–Pd": 2.64, "Pt–Pt": 2.72}, "neighbours": {"Fe1": "8 Pd (4 at 2.67 and 4 at 2.68 Å) and 4 Fe at 2.72 Å [cuboctahedron]", "Fe2": "8 Pd (4 at 2.64 and 4 at 2.68 Å) and 4 Fe at 2.72 Å [cuboctahedron]", "Pd1": "8 Fe at 2.68 Å and 4 Pd at 2.72 Å [cuboctahedron]", "Pd2": "8 Fe (4 at 2.67 and 4 at 2.68 Å) and 4 Pd at 2.72 Å [cuboctahedron]", "Pd3": "4 Fe at 2.64 Å, 4 Pd at 2.72 Å and 4 Pt at 2.83 Å [cuboctahedron]", "Pt": "4 Pt at 2.72 Å and 8 Pd at 2.83 Å [cuboctahedron]"}, "shortest_distances_of_other_pairs_Å": {"Fe–Pt": 3.89}, "lowest_mixture_of_other_formulas": [{"formula": "FePd2", "space_group": "I4/mmm", "share_of_atoms": 0.6, "formation_energy_eV_per_atom": -0.161, "structure_is_from": "Alexandria"}, {"formula": "Fe2PdPt", "space_group": "Cmmm", "share_of_atoms": 0.4, "formation_energy_eV_per_atom": -0.242, "structure_is_from": "Alexandria"}], "energy_above_that_mixture_meV_per_atom": 71}, "notes_on_the_results": {"notes": ["The magnetic order is undecided, since the lowest states are too close to rank with confidence."]}, "run_times": {"relaxation_and_ground_state": ["The learned potential PET-OMat, first guess at the structure, which DFT may not use (10 atoms): 8 s on 4 vCPUs (AMD EPYC).", "r²SCAN single point, 11 runs (10 atoms): from 18 s (72 k-points, spin-polarised) to 63 s (392 k-points, spin-polarised, light settings) on 4 vCPUs (Intel Xeon), summing to 7.7 min.", "r²SCAN single point, 17 runs (spin-polarised): from 8 s (10 atoms, 676 k-points) to 93 s (40 atoms, 128 k-points, light settings) on 16 vCPUs, summing to 8.4 min.", "r²SCAN relaxation, 3 runs (spin-polarised): from 9 s (10 atoms, 256 k-points, 5 steps) to 34 s (20 atoms, 338 k-points, 4 steps) on 16 vCPUs (AMD EPYC), summing to 57 s.", "r²SCAN single point, 7 runs (20 atoms, spin-polarised): from 22 s to 69 s (both of those: 200 k-points, light settings) on 16 vCPUs, summing to 4.9 min.", "r²SCAN relaxation, 2 runs (20 atoms, spin-polarised): 71 s (200 k-points, 5 steps) and 3.5 min (169 k-points, 9 steps) on 16 vCPUs.", "r²SCAN single point with band energies (10 atoms, 676 k-points, bands at 177 k-points, spin-polarised): 69 s on 16 vCPUs (Intel Xeon).", "r²SCAN single point with density of states (10 atoms, 162 k-points, 1,296-point k-mesh for the density of states, spin-polarised): 17 s on 16 vCPUs (Intel Xeon).", "r²SCAN+SOC single point with density of states (10 atoms, 162 k-points, 1,296-point k-mesh for the density of states): 28 s on 16 vCPUs (AMD EPYC).", "Together these used 6.1 vCPU-hours."]}}